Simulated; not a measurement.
{"formula": "SmSF", "space_group": "P4/nmm", "property": "lattice thermal conductivity", "of": {"temperature_K": 600}, "method": {"name": "the phonons' Boltzmann equation with three-phonon, four-phonon and isotope scattering, and wave-like tunnelling between branches, on forces from r²SCAN", "program": "Our DFT code, phono3py 4.13 and FourPhonon 1.3, with our own scripts for the force constants", "known_error": "In our test of r²SCAN near 300 K on 7 crystals with such strongly damped phonons, it was typically a factor of 1.4 from the measured value, and mostly too low."}, "notes": ["The conductivity is a mean over directions, for the perfect lattice as it is at 0 K, whether or not that survives to this temperature.", "The force constants were fitted to the forces in 108 randomly displaced supercells, with Born charges found by perturbation theory in our DFT code with r²SCAN.", "The strongest bonds set the cubic forces' share, which says little of a loosely held atom.", "The carriers' medians are weighted by the heat that each mode carries, and that of the free path needn't be the product of the other two. These medians follow whichever modes still carry the heat, so more scattering can raise them.", "Branches are counted from the lowest at each wavevector.", "The phonons' mesh has 2,025 wavevectors, and a listed mode's share of the heat is that of all its equivalent wavevectors together. The modes nearest Γ also stand for the longer waves that the mesh misses, so their shares, and those of the lowest frequencies, depend on the mesh.", "Tunnelling between branches is in the conductivity, and is left out of the shares of the heat and of the medians.", "The 4f levels of Sm, which scatter phonons and hold heat in a real crystal, are left out.", "Wavevectors q are in the reciprocal axes of the conventional cell.", "Our tests of these vibrations against measurement had no crystal with a partly filled 4f shell in the core.", "The remaining notes are on the crystal's structure and ground state.", "Sm is calculated as trivalent, with its 4f electrons held in the core, so their moment and levels are left out. Its PAW file is pslibrary's, regenerated with an added f projector that was set by agreement with VASP.", "Sm's empty 4f level may really lie below the conduction band, and narrow the gap.", "The gap in r²SCAN is typically 20 to 30% too narrow, by our tests."], "caution": "Some of these results are doubtful; see the notes after them.", "values": {"conductivity_W_per_m_K": 2.7, "conductivity_by_axis_W_per_m_K": {"a": 2.8, "b": 2.8, "c": 2.4}, "isotopically_pure_conductivity_W_per_m_K": 2.7, "conductivity_in_100_nm_grains_W_per_m_K": 2.2, "conductivity_by_axis_within_one_100_nm_grain_W_per_m_K": {"a": 2.3, "b": 2.3, "c": 1.9}, "frequency_below_which_heat_is_carried_in_100_nm_grains_cm-1": {"50%": 77, "90%": 230}, "percent_of_heat_by_the_lowest_three_branches_in_100_nm_grains": 68, "lattice_thermal_diffusivity_mm2_per_s": 1.1, "isochoric_heat_capacity_MJ_per_m3_K": 2.35, "heat_carriers": {"median_free_path_nm": 12, "median_speed_km_per_s": 2.7, "median_lifetime_ps": 4.0, "percent_of_heat_capacity_that_carries_half_the_heat": 1.2}, "frequency_below_which_heat_is_carried_cm-1": {"50%": 67, "90%": 205}, "percent_of_heat_by_frequency_cm-1": {"0 to 50": 37, "50 to 100": 37, "100 to 150": 13, "150 to 200": 3, "200 to 250": 4, "250 to 300": 4, "over 300": 2}, "percent_of_heat_by_branch": {"1": 23, "2": 22, "3": 30, "4": 6, "5": 6, "6": 2, "7 to 18": 11}, "modes_that_carry_the_most_heat": [{"branch": 3, "at": "q = (1/15, 0, 0)", "equivalent_wavevectors": 4, "frequency_cm-1": 31, "speed_km_per_s": 5.3, "lifetime_ps": 31, "percent_of_heat": 5.4}, {"branch": 3, "at": "q = (0, 0, 1/9)", "equivalent_wavevectors": 2, "frequency_cm-1": 27, "speed_km_per_s": 5.0, "lifetime_ps": 41, "percent_of_heat": 2.9}, {"branch": 3, "at": "q = (1/15, 0, 1/9)", "equivalent_wavevectors": 8, "frequency_cm-1": 42, "speed_km_per_s": 5.2, "lifetime_ps": 10, "percent_of_heat": 2.9}, {"branch": 1, "at": "q = (1/15, 0, 1/9)", "equivalent_wavevectors": 8, "frequency_cm-1": 22, "speed_km_per_s": 2.7, "lifetime_ps": 36, "percent_of_heat": 2.8}, {"branch": 3, "at": "q = (1/15, 1/15, 0)", "equivalent_wavevectors": 4, "frequency_cm-1": 45, "speed_km_per_s": 5.4, "lifetime_ps": 13, "percent_of_heat": 2.0}, {"branch": 3, "at": "q = (1/15, 1/15, 1/9)", "equivalent_wavevectors": 8, "frequency_cm-1": 53, "speed_km_per_s": 5.2, "lifetime_ps": 7.2, "percent_of_heat": 1.8}, {"branch": 3, "at": "q = (2/15, 1/15, 1/9)", "equivalent_wavevectors": 16, "frequency_cm-1": 74, "speed_km_per_s": 4.9, "lifetime_ps": 4.5, "percent_of_heat": 1.6}, {"branch": 1, "at": "q = (1/15, 0, 0)", "equivalent_wavevectors": 4, "frequency_cm-1": 17, "speed_km_per_s": 3.0, "lifetime_ps": 28, "percent_of_heat": 1.5}], "heat_capacity_weighted_anharmonic_linewidth_percent_of_frequency": 4.8, "cubic_forces_at_classical_thermal_displacements_percent_of_harmonic": 20, "four_phonon_percent_of_heat_carrying_phonons_scattering": 10, "tunnelling_percent_of_conductivity": 9}, "structure": {"origin_choice": 2, "cell": {"a": 3.875, "c": 6.878}, "sites": [["Sm", "2c", 0.25, 0.25, 0.2274], ["S", "2c", 0.25, 0.25, 0.6473], ["F", "2a", 0.75, 0.25, 0]], "relaxed_in": "r²SCAN", "starting_structure": "a measured one from the Crystallography Open Database"}, "ground_state": {"method": "r²SCAN", "program": "our DFT code", "energy_above_hull_meV_per_atom": 0, "magnetic_order_without_4f_moments": "none"}, "notes_on_the_results": {"notes": ["The conductivity would be 10% higher without four-phonon scattering, and 1% lower in the relaxation-time approximation.", "Our own correction for the longest sound waves, which phono3py's mesh samples poorly, gives 10% of the conductivity.", "The grains' walls are taken to scatter every phonon. The conductivity in grains includes 0.25 W/(m K) of tunnelling, which was calculated again with the walls' scattering added to the modes' widths. The values by axis within one grain include tunnelling.", "Tunnelling isn't calculated again for the mean values without four-phonon scattering and with one isotope of each element, but is held at 0.25 W/(m K).", "By the fitted force constants, the lowest optical mode at Γ is 92 cm⁻¹, moving the atoms mostly perpendicular to c, with 95% of its kinetic energy on Sm; and the lowest mode of the waves that double the cell, at Z, is 61 cm⁻¹, moving the atoms mostly perpendicular to c, with 86% of its kinetic energy on Sm. A mode can be low because its atoms are heavy, so these shares needn't show which atom is held most loosely.", "At 600 K its phonons are strongly damped. Heat then also shifts their frequencies, which is left out, and can change the value by a third or more.", "A separate calculation of its harmonic spectrum, by frozen waves, found no imaginary mode at its own wavevectors."]}, "run_times": {"this_property": ["Drawing of randomly displaced supercells: 1 s on 4 vCPUs (Intel Xeon).", "Our DFT code, r²SCAN single point, 104 runs: from 8 s (18 atoms, 12 k-points) to 26 s (30 atoms, 15 k-points) on 4 vCPUs (AMD EPYC), summing to 24 min.", "Our DFT code, r²SCAN single point, 8 runs: from 8 s (18 atoms, 60 k-points) to 11 s (30 atoms, 3×3×3 k-mesh) on 16 vCPUs (AMD EPYC), summing to 74 s.", "Our DFT code, r²SCAN DFPT permittivity and Born charges with their ground state (6 atoms, 150 k-points, 600-point k-mesh for the field's response in a reduced basis, 1,152-point k-mesh for the sum of the electric susceptibility): 82 s on 4 vCPUs (AMD EPYC).", "phono3py and FourPhonon, phonon Boltzmann transport with three-phonon scattering and randomly sampled four-phonon processes, after a fit of force constants to given forces (6 atoms, 2,025 three-phonon q-points): 3.2 min on 16 vCPUs (AMD EPYC).", "Together these used 2.8 vCPU-hours."]}}